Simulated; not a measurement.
{"formula": "Cu2Al2Se3S", "space_group": "C2", "property": "point defect", "of": {"defect": "Al vacancy"}, "method": {"name": "HSE06 supercell at one k-point, with the atoms held where r²SCAN left them after a search in PBEsol, and corrected for its size", "program": "VASP 6.6.1, with our DFT code for the band gap and the permittivities, and pydefect 0.10.1 for the correction", "known_error": "This sort of defect wasn't checked systematically, but donors' levels deeper than 0.1 eV were 0.3 eV from measured ones on average, and anion vacancies' 0.5 eV."}, "notes": ["Charges from +3 to −3 were calculated, in a supercell of 48 atoms whose images lie 10.3 Å apart. There, at one mean-value k-point, away from Γ, VASP relaxed 47 defect structures with PBEsol, and then, with r²SCAN, the best at each charge that the defect held. A relaxation stops, often at its first step in the second functional, once it is predicted to gain under 4 meV more in the first or 8 meV in the second, and that gain is counted. One that runs out of steps may have up to 50 meV left. The size correction (after Kumagai and Oba) uses a static permittivity of 8.5 to 8.9 by axis.", "Each charge's spin was chosen at a k-point that splits degenerate levels, and in PBEsol unless another came close there, so a higher one may be the true one.", "The remaining notes are on the crystal's structure and ground state.", "r²SCAN puts Cu's and Ag's filled d levels too high, so such a compound's gap is typically 0.6 to 1.1 eV too narrow, and can close."], "caution": "Some of these results are doubtful; see the notes after them.", "structure": {"cell": {"a": 12.183, "b": 5.52, "c": 5.516, "beta": 116.53}, "sites": [["Cu", "4c", 0.1179, 0, 0.8519], ["Al", "4c", 0.1227, 0.4793, 0.3787], ["Se", "2a", 0, 0.7332, 0], ["Se", "4c", 0.2502, 0.7341, 0.7502], ["S", "2b", 0, 0.2471, 0.5]], "relaxed_in": "r²SCAN", "starting_structure": "a calculated one from the Open Quantum Materials Database"}, "values": {"host_band_gap_eV": 2.46, "stable_charges": [0, -1, -2, -3], "transition_levels": [{"charges": "0/-1", "above_valence_band_eV": null, "below_conduction_band_eV": null}, {"charges": "-1/-2", "above_valence_band_eV": 0.96, "below_conduction_band_eV": 1.5}, {"charges": "-2/-3", "above_valence_band_eV": 1.4, "below_conduction_band_eV": 1.06}]}, "ground_state": {"method": "r²SCAN", "program": "our DFT code", "energy_above_hull_meV_per_atom": 4, "magnetic_order": "none"}, "notes_on_the_results": {"notes": ["VASP then ran HSE06 on five of the defect's structures and on the perfect cell, with the atoms held. Those are the states that were stable in r²SCAN or might become so, and the hybrid hasn't tested any other charge. The valence-band top is the perfect cell's highest level, moved by r²SCAN's step from its k-point to the true top, and the gap of 2.5 eV is HSE06's by our DFT code.", "A carrier is widely spread in the hybrid. In so small a cell its exchange with itself and the size correction then make its level too deep, so that isn't settled. In our tests such acceptors came out 0.15 to 0.35 eV deeper than measured.", "A charge of +1 isn't counted, since its last carriers are probably the band's own, which only so small a cell holds near the defect.", "As the Fermi level rises through the gap, the defect's charge seems to go from +1 to 0, then −1, then −2, then −3. (+1/0) isn't settled, and came out 0.01 eV above the valence-band top and 2.45 eV below the conduction-band bottom. (0/−1) isn't settled, and came out 0.46 eV above the valence-band top and 2.00 eV below the conduction-band bottom. (−1/−2) lies 0.96 eV above the valence-band top and 1.50 eV below the conduction-band bottom. (−2/−3) lies 1.40 eV above the valence-band top and 1.06 eV below the conduction-band bottom.", "Counting from the valence-band top, the study from r²SCAN's energies, in the same gap, has (0/−2) unsettled at 0.39 eV; (−2/−3) at 1.81 eV. Not all of that study's levels are settled.", "At a charge of −3, its nearest S (at first 2.28 Å away) moves by under 0.05 Å on average, and its 3 nearest Se (at first 2.40 Å away) move about 0.1 Å inwards. At a charge of −2, with one unpaired electron and 33% of the atoms' spin on two Se, its nearest S (at first 2.28 Å away) moves by under 0.05 Å on average, and its 3 nearest Se (at first 2.40 Å away) move about 0.1 Å inwards. At a charge of −1, with two unpaired electrons and 39% of the atoms' spin on three Se and one Cu, its nearest S (at first 2.28 Å away) moves about 0.05 Å outwards, and its 3 nearest Se (at first 2.40 Å away) move about 0.1 Å inwards. At a charge of 0, with one unpaired electron and 62% of the atoms' spin on three Se, three Cu and one S, its nearest S (at first 2.28 Å away) moves about 0.05 Å outwards, and its 3 nearest Se (at first 2.40 Å away) move about 0.1 Å inwards. At a charge of +1, with two unpaired electrons, its nearest S (at first 2.28 Å away) moves about 0.05 Å outwards, and its 3 nearest Se (at first 2.40 Å away) move about 0.1 Å inwards.", "At a charge of +1 and 0 a carrier has a wide orbital, which in so small a cell gains up to 0.13 eV too much by exchange with itself, so it may be bound that much less.", "At a charge of +1 at least one starting structure didn't settle, or rearranged the whole cell, and is left out. At a charge of −1 or above, the vacancy's holes can bond the anions around it in many ways. So further starting structures brought those anions together, or moved one towards the empty site. The most promising new structures, if any, were also relaxed in r²SCAN, and count where it finds them clearly lower. A still lower one isn't ruled out.", "HSE06 often makes so wide a gap too narrow, by a few tenths of an eV or, in the widest, by over 2 eV, so levels may lie further from one edge or both than is given, and one just inside the true gap may be missed."]}, "run_times": {"this_property": ["Our DFT code, r²SCAN single point (8 atoms, 60 k-points): 9 s on 4 vCPUs (Intel Xeon).", "Our DFT code, HSE06 single point with band energies (8 atoms, 60 k-points, bands at 2 k-points): 64 s on 16 vCPUs (AMD EPYC).", "Our DFT code, r²SCAN single point with band energies (8 atoms, 135 k-points, bands at 4 k-points): 18 s on 4 vCPUs (Intel Xeon 6975P-C).", "Our DFT code, r²SCAN DFPT Γ-point phonons, permittivity and Born charges with their ground state (8 atoms, 96 k-points, further k-points of its own for the field's response): 1.9 min on 4 vCPUs (AMD EPYC 9R45).", "pydefect, finite-size charge corrections, 52 runs: 2 to 3 s each on 4 vCPUs (AMD EPYC), summing to 2.1 min.", "Its runs, timed or not, include those on the perfect crystal, and the semilocal search for the defect's structures."]}}